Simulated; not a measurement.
{"formula": "Ca2ZnRuO6", "space_group": "C2/m", "property": "magnetocrystalline anisotropy and orbital moments", "method": {"name": "r²SCAN with spin–orbit coupling, by second variation with a local stand-in for r²SCAN's exchange–correlation kernel in the spins' response", "program": "dft", "known_error": "On 20 ferromagnetic metals in our tests, given their measured structures and orders, it had the measured easy direction for 15 and the anisotropy constant within a factor of two for 10, but another order can reverse its sign."}, "notes": ["These values belong to the calculated collinear order, which may well not be the real one, and another order would have others.", "The finest k-mesh has 2,744 points, with 73 empty bands and a smearing of 0.1 eV.", "An element's sites are numbered as they come in the structure.", "The remaining notes are on the crystal's structure and ground state.", "Without a U, r²SCAN can turn an insulating oxide or halide with moments into a metal.", "r²SCAN can give a metal moments that are too large, or that the real one lacks, and can choose the wrong order."], "caution": "The crystal's structure or ground state is in some doubt; see the notes after the results.", "values": {"anisotropy_constant_MJ_per_m3": null}, "structure": {"cell": {"a": 9.393, "b": 5.443, "c": 5.49, "beta": 125.05}, "sites": [["Ca", "4i", 0.2494, 0, 0.7319], ["Zn", "2a", 0, 0, 0], ["Ru", "2d", 0, 0.5, 0.5], ["O", "4i", 0.263, 0, 0.1643], ["O", "8j", 0.0555, 0.2551, 0.3159]], "relaxed_in": "r²SCAN", "starting_structure": "a calculated one from the Alexandria database"}, "ground_state": {"method": "r²SCAN", "program": "dft", "energy_above_hull_meV_per_atom": 45, "magnetic_order": "ferromagnetic"}, "notes_on_the_results": {"notes": ["None of the figures below is given as a value, since it is an oxide or a halide that comes out as a metal, which is often false and then spoils the anisotropy.", "Spin–orbit coupling is added to the collinear state by second variation. In r²SCAN the spin moments within atomic spheres are Ru 1.10, O1 0.07, O2 0.07 μB. The net spin moment gives μ₀M = 0.20 T.", "The easiest direction comes out as [0.42 0 1]. Spins along b cost 1.92 meV per magnetic atom more, and along [1 0 −0.44], the hardest, 1.96. The barrier between the first two is K = 2.68 MJ/m³, to within about 0.34 from the k-points and their smearing.", "Orbital moments within atomic spheres, in second variation, with the spins along [0.42 0 1] and then along b, and positive where parallel to the atom's spin: Ru −0.088 and −0.056; O1 −0.013 and 0.004; O2 0.002 and −0.005 μB.", "The remaining notes are on the crystal's structure and ground state.", "The ground state leaves out spin–orbit coupling, which is strong on Ru, and can change or remove the moments, and with them the order and any gap."]}, "run_times": {"this_property": ["r²SCAN single point with force-theorem magnetic anisotropy, 2 runs (10 atoms, 7×7×7 k-mesh, spin-polarised): 34 s and 92 s (14×14×14 k-mesh for the non-self-consistent bands) on 16 vCPUs (AMD EPYC).", "pymatgen, Ewald sums of magnetic dipoles: 1 s on 4 vCPUs (AMD EPYC).", "Together these used 34 vCPU-minutes."]}}